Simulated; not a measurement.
{"formula": "Ba3ZrRu2O9", "space_group": "P6_3/mmc", "property": "magnetocrystalline anisotropy and orbital moments", "method": {"name": "r²SCAN with spin–orbit coupling, by second variation with a local stand-in for r²SCAN's exchange–correlation kernel in the spins' response", "program": "dft", "known_error": "On 20 ferromagnetic metals in our tests, given their measured structures and orders, it had the measured easy direction for 15 and the anisotropy constant within a factor of two for 10, but another order can reverse its sign."}, "notes": ["These values belong to the calculated collinear order, which may well not be the real one, and another order would have others.", "The finest k-mesh has 1,176 points, with 224 empty bands and a smearing of 0.1 eV.", "An element's sites are numbered as they come in the structure.", "The remaining notes are on the crystal's structure and ground state.", "Without a U, r²SCAN can turn an insulating oxide or halide with moments into a metal.", "r²SCAN can give a metal moments that are too large, or that the real one lacks, and can choose the wrong order."], "caution": "The crystal's structure or ground state is in some doubt; see the notes after the results.", "structure": {"cell": {"a": 5.804, "c": 14.29}, "sites": [["Ba", "2b", 0, 0, 0.25], ["Ba", "4f", "1/3", "2/3", 0.0922], ["Zr", "2a", 0, 0, 0], ["Ru", "4f", "1/3", "2/3", 0.6637], ["O", "6h", 0.5105, 0.021, 0.25], ["O", "12k", 0.1704, 0.3408, 0.5833]], "relaxed_in": "r²SCAN", "starting_structure": "a measured one from the Crystallography Open Database"}, "values": {"anisotropy_constant_MJ_per_m3": null}, "ground_state": {"method": "r²SCAN", "program": "dft", "energy_above_hull_meV_per_atom": 6, "magnetic_order": "ferromagnetic", "kind_of_order_is_decided_in_this_method": false}, "notes_on_the_results": {"notes": ["None of the figures below is given as a value, since it is an oxide or a halide that comes out as a metal, which is often false and then spoils the anisotropy.", "Spin–orbit coupling is added to the collinear state by second variation. In r²SCAN the spin moments within atomic spheres are Ru 0.52, O1 0.11, O2 0.04 μB. The net spin moment gives μ₀M = 0.11 T.", "The spins come out lying in the plane at right angles to c. Along c they cost 2.36 meV per magnetic atom more, so K = −3.62 MJ/m³, to within about 0.32 from the k-points and their smearing.", "Orbital moments within atomic spheres, in second variation, with the spins along c and then along a, and positive where parallel to the atom's spin: Ru 0.040 and −0.018; O1 0.007 and 0.001; O2 0.003 and 0.000 μB.", "The remaining notes are on the crystal's structure and ground state.", "The magnetic order is undecided, since the lowest states are too close to rank with confidence.", "The Ru ions lie on a symmetry axis and, by a rough count from the net moment, may have their d level partly filled. Uniform strains that split it led to no clearly lower state, but no run started from a Jahn–Teller distortion that alternates from ion to ion. So r²SCAN could have missed a gap that needs such a distortion, or an order of the orbitals or charges.", "The ground state leaves out spin–orbit coupling, which is strong on Ru, and can change or remove the moments, and with them the order and any gap."]}, "run_times": {"this_property": ["r²SCAN single point with force-theorem magnetic anisotropy, 2 runs (30 atoms, 147 k-points, spin-polarised): 68 s and 7.1 min (1,176-point k-mesh for the non-self-consistent bands) on 16 vCPUs (AMD EPYC).", "pymatgen, Ewald sums of magnetic dipoles: 1 s on 4 vCPUs (AMD EPYC).", "Together these used 2.2 vCPU-hours."]}}